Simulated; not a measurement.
{"formula": "Ag6SnTe4", "space_group": "Fmm2", "property": "electric field gradients and quadrupole couplings", "method": {"name": "r²SCAN+rVV10", "program": "dft", "known_error": "These runs use's own PAW data, which differ from the ground state's."}, "notes": ["The gradients are for atoms at rest. Vzz is the tensor's principal value of largest size. A site's number counts its element's sites in the structure's order.", "Spin–orbit coupling is left out, which can move the gradients at and beside Sn and Te. In our tests it moved some heavy elements' by next to nothing, and Bi's in Bi₂Se₃ by over half.", "The remaining notes are on the crystal's structure and ground state.", "r²SCAN+rVV10 puts Cu's and Ag's filled d levels too high, so such a compound's gap is typically 0.6 to 1.1 eV too narrow, and can close."], "caution": "Some of these results are doubtful; see the notes after them.", "values": {"sites": {"Ag1": {"Vzz_1e21_V_per_m2": -4.41, "asymmetry": 0.28, "Vzz_axis": "at 36° to its shortest bond (to Te)"}, "Ag2": {"Vzz_1e21_V_per_m2": 3.39, "asymmetry": 0.21, "Vzz_axis": "at 75° to its shortest bond (to Te)"}, "Ag3": {"Vzz_1e21_V_per_m2": 4.54, "asymmetry": 0.14, "Vzz_axis": "towards a neighbouring Ag"}, "Sn": {"Vzz_1e21_V_per_m2": 3.46, "asymmetry": 0.39}, "Te1": {"Vzz_1e21_V_per_m2": 14.1, "asymmetry": 0.69}, "Te2": {"Vzz_1e21_V_per_m2": -14.2, "asymmetry": 0.46}}}, "structure": {"cell": {"a": 9.645, "b": 10.771, "c": 10.615}, "sites": [["Ag", "8b", 0.25, 0.25, 0], ["Ag", "8c", 0, 0.1394, 0.1121], ["Ag", "8d", 0.1472, 0, 0.8942], ["Sn", "4a", 0, 0, 0.4594], ["Te", "8c", 0, 0.2346, 0.8492], ["Te", "8d", 0.2411, 0, 0.644]], "relaxed_in": "r²SCAN+rVV10", "starting_structure": "a calculated one from the Alexandria database"}, "ground_state": {"method": "r²SCAN+rVV10", "program": "dft", "energy_above_hull_meV_per_atom": 75, "magnetic_order": "none"}, "notes_on_the_results": {"notes": ["By Löwdin's projections in the DFT code, Ag1's d orbitals hold 9.90 electrons, and dxy + dx²−y² − (dxz + dyz)/2 − dz² is +0.01, with z along the axis of Vzz; Ag2's d orbitals hold 9.90 electrons, and dxy + dx²−y² − (dxz + dyz)/2 − dz² is 0.00, with z along the axis of Vzz; Ag3's d orbitals hold 9.88 electrons, and dxy + dx²−y² − (dxz + dyz)/2 − dz² is 0.00, with z along the axis of Vzz. These counts move charge from anions to cations, so they compare only between sites with like neighbours, and to about 0.03 electron. A positive imbalance makes Vzz more positive, but uneven p orbitals, which aren't counted, often outweigh it.", "At Sn, Te1 and Te2, a coarser mesh of k-points may change the gradient by up to a quarter, or by 0.04 × 10²¹ V/m² where it is small."]}, "run_times": {"this_property": ["r²SCAN+rVV10 single point with electric field gradients (11 atoms, 9×9×9 k-mesh): 1.8 min on 4 vCPUs (Intel Xeon).", "r²SCAN+rVV10 single point with electric field gradients on a coarser k-mesh as a check (11 atoms, 7×7×7 k-mesh): 64 s on 4 vCPUs (Intel Xeon).", "r²SCAN+rVV10 single point (11 atoms, 7×7×7 k-mesh): 27 s on 16 vCPUs (AMD EPYC).", "Together these used 19 vCPU-minutes."]}}